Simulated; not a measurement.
{"formula": "LaY2Cu4Ge4", "space_group": "Immm", "property": "optical response and colour of a metal", "method": {"name": "r²SCAN", "program": "dft", "known_error": "In our tests on 21 metals, its reflectance near 633 nm missed the measured one by 4 percentage points in the median, but by 19 to 28 in copper, TiN and AuAl₂, and in an earlier test by 38 in VN."}, "notes": ["The spectrum is that of independent particles, without local fields or spin–orbit coupling. The free electrons' damping isn't calculated, but taken as 0.1 eV. The transitions between bands are smeared by 0.1 eV, and their lifetimes, which would smooth peaks and dips, are left out.", "A reflectance is a flat surface's at normal incidence, and the colour is that of its mirror reflection in daylight. They and ε are means over polarisations. The film is free-standing and has that mean ε, and the sunlight is AM1.5G. The sphere is far smaller than the wavelength, and a value for a range is a mean over photon energy.", "r²SCAN puts the filled d bands of Cu too high, so any transitions from them begin too low, in a true metal by some tenths of an eV. r²SCAN misplaces the f levels of La, so the transitions from or to them are unreliable.", "The lowest plasmon is taken as the first energy at which ε₁ rises through zero with an ε₂ under 2, or under 5 if that zero is sharp. The strongest peak of energy loss can lie far higher. Over 8 eV ε₁ often grazes zero, so the plasmon can be many eV wide, and another zero could have counted. Its energy hasn't been tested against measurement."], "structure": {"cell": {"a": 4.208, "b": 6.791, "c": 14.054}, "sites": [["La", "2a", 0, 0, 0], ["Y", "4j", 0.5, 0, 0.3695], ["Cu", "8l", 0, 0.3121, 0.3302], ["Ge", "4h", 0, 0.1833, 0.5], ["Ge", "4i", 0, 0, 0.2201]], "relaxed_in": "r²SCAN", "starting_structure": "a calculated one from the Open Quantum Materials Database"}, "values": {"unscreened_plasma_energy_of_free_electrons_eV": 3.02, "least_unscreened_plasma_energy_over_polarisations_eV": 2.54, "polarisation_of_plasmon_and_onset": "along a", "lowest_plasmon_eV": 14.98, "interband_onset_eV": null, "reflectance_percent": {"450 nm": 48, "550 nm": 47, "633 nm": 46, "650 nm": 46}, "permittivity_at_633_nm": {"ε1": 8.8, "ε2": 17}, "interband_ε2": {"0.5 eV": 41, "0.75 eV": 19, "1 eV": 13, "1.25 eV": 14, "1.5 eV": 18, "2 eV": 16, "3 eV": 18, "5 eV": 10}, "colour_CIELAB": {"L*": 74, "a*": -1, "b*": -2, "C*": 2}, "sunlight_absorbed_by_an_opaque_piece_percent": 52, "daylight_through_a_10_nm_film_percent": 24, "width_of_hyperbolic_range_eV": 0.0, "absorption_of_a_small_sphere_in_water_um2_per_um3": {"400 to 700 nm": 11, "700 to 1350 nm": 5.1}, "mean_interband_ε2_from_800_to_2500_nm": 18}, "ground_state": {"method": "r²SCAN", "program": "dft", "energy_above_hull_meV_per_atom": 26, "magnetic_order": "none"}, "notes_on_the_results": {"notes": ["The free electrons' plasma energy is 3.02 eV (3.6 along a, 2.8 along b and 2.5 along c). The plasmon is given for light polarised along a, where the crystal conducts best. That polarisation's ε₁ first rises through zero at 1.05 eV, but with an ε₂ of 13 that is too damped to count as a plasmon. The lowest zero that is sharp, or has little loss, is the plasmon at 14.98 eV.", "Up to 8 eV, the mean ε₂ of the transitions between bands has a local peak of 20 at 1.6 eV. For light polarised along a, the ε₂ of the transitions between bands is already over 1 at 0.3 eV, the lowest energy that is looked at, so no onset is given. A clear window, in which it stays under 1 just above the plasmon, is looked for only where the plasmon lies under 5 eV.", "The absorption of a small sphere of it in water has no strong, clear peak between 0.5 and 5 eV, but rises to 50 μm² per μm³ by 5 eV. The sphere's plasmon needs ε₁ near −3.5 and a small ε₂.", "From 3.00 eV to 3.41 eV, ε₁ is negative for one polarisation and positive for another, and that is the widest of several such stretches. But to count as hyperbolic it has to be larger in size than ε₂ in both, and no such range is 0.05 eV wide. Within that stretch it comes nearest at 3.31 eV, where ε is 0.90 + 17i along a, 0.49 + 16i along b and −0.90 + 16i along c."]}, "run_times": {"this_property": ["r²SCAN single point with independent-particle optics (11 atoms, 320 k-points, 160-point k-mesh for the optics, 164 bands, k·p interpolation between the k-points): 2.4 min on 4 vCPUs (AMD EPYC)."]}}